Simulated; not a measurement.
{"formula": "CeRhIrGe2", "space_group": "P4/nmm", "property": "electric field gradients and quadrupole couplings", "method": {"name": "r²SCAN", "program": "dft", "known_error": "In our tests on 74 crystals, none a known magnet or with a U, 83 quadrupole couplings lay typically 10% from the measured ones, but small ones can be far off, and in four salts with nearly degenerate d orbitals Fe's Mössbauer splittings were mostly 1.6 to 3 times too large."}, "notes": ["Spin–orbit coupling is left out, which can move the gradients at and beside Ce and Ir. In our tests it moved some heavy elements' by next to nothing, and Bi's in Bi₂Se₃ by over half.", "The gradients are those of the magnetic state, whose order, uneven filling of the orbitals or slight distortion can give a site a gradient or an asymmetry that the structure's symmetry forbids.", "The remaining notes are on the crystal's structure and ground state.", "r²SCAN leaves the 4f electron of trivalent Ce at the Fermi level, which can make an insulator a metal. A partly filled 4f shell has several states in r²SCAN, and a calculation can end in one that is up to 0.1 eV per atom above the lowest.", "r²SCAN can give a metal moments that are too large, or that the real one lacks, and can choose the wrong order."], "caution": "Some of these results are doubtful; see the notes after them.", "structure": {"origin_choice": 2, "cell": {"a": 4.273, "c": 10.004}, "sites": [["Ce", "2c", 0.25, 0.25, 0.2573], ["Rh", "2a", 0.75, 0.25, 0], ["Ir", "2c", 0.25, 0.25, 0.6283], ["Ge", "2b", 0.75, 0.25, 0.5], ["Ge", "2c", 0.25, 0.25, 0.8718]], "relaxed_in": "r²SCAN", "starting_structure": "a guess, made by putting other elements into another crystal's structure, and relaxing or resizing it with learned potentials"}, "values": {"sites": null}, "ground_state": {"method": "r²SCAN", "program": "dft", "energy_above_hull_meV_per_atom": 0, "magnetic_order": "antiferromagnetic", "kind_of_order_is_decided_in_this_method": false}, "notes_on_the_results": {"notes": ["The gradients are for atoms at rest. Vzz is the tensor's principal value of largest size, in 10²¹ V/m², and η its asymmetry. C_Q is the size of eQVzz/h, for ¹⁹¹Ir, which has spin 3/2 and Q = +816 mb (Stone, IAEA, INDC(NDS)-0833, 2021). A site's number counts its element's sites in the structure's order. None is given as a value, since a gradient at Ir didn't settle.", "The gradient at Ir didn't settle, since its Vzz of about −2.82 changes by 1.19 on a coarser mesh of k-points.", "Vzz at other sites: Ce +5.37, Rh +1.53, Ge1 −6.05, Ge2 −5.12. Vzz at Ce is unsure, since the f shell may be partly filled, and this calculation can't be relied on for which of its orbitals are filled. Vzz at Rh is unsure, since it changes much with the k-points.", "At another element's site that isn't called unsure, a coarser mesh of k-points may change the gradient by up to a quarter, or by 0.04 × 10²¹ V/m² where it is small.", "The remaining notes are on the crystal's structure and ground state.", "The magnetic order is undecided, since the lowest states are too close to rank with confidence."]}, "run_times": {"this_property": ["r²SCAN single point with electric field gradients (20 atoms, 540 k-points, spin-polarised, 800 eV cutoff): 6.4 min on 32 vCPUs (AMD EPYC).", "r²SCAN single point with electric field gradients (20 atoms, 270 k-points, spin-polarised, 800 eV cutoff): 3.1 min on 16 vCPUs (AMD EPYC).", "Together these used 4.2 vCPU-hours."]}}